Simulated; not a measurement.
{"film": "amorphous SrTiO₃", "gas": "NH₃", "bond": "Sr–O", "reaction": "Sr–O + NH₃ → Sr–NH₂ + H–O", "method": "Plane-wave PAW DFT in VASP 6.6.1, at Γ, in fixed periodic cells with one molecule and no spin. The learned potential PET-MAD, with D3(BJ), proposed paths from each bond's roomiest sides, chose the bonds that DFT repeats, and chose the optimiser's steps. r²SCAN+rVV10 converged every minimum and saddle on its own forces at 400 eV, and relaxed down both sides of each saddle. Vibrations, and the energies that an outcome or a doubt quotes, are also at those settings. The other energies are single points at those structures, at 600 eV and with harder PAW datasets for most non-metals, in r²SCAN+rVV10, r²SCAN, rev-vdW-DF2 and PBE0-D3(BJ), of which the last three may prefer other structures. The top and the products were also tried as a triplet and with opposed spins, in r²SCAN+rVV10.", "cells": "The film is modelled by 6 periodic cells, with no surface, which were chosen from 8 for a low energy and a wide gap. First the learned potential PET-MAD-S 1.6 quenched them from the melt at a median of about 60 K/ps, with springs to keep hot anions from pairing. r²SCAN, in an earlier build of our DFT code, then aged each by keeping whichever of over 100 local disturbances lowered it, and r²SCAN+rVV10 relaxed it to zero stress. This record uses 3 of them, with their atoms relaxed again in VASP.", "atoms_in_a_cell": {"O": 63, "Sr": 21, "Ti": 21}, "check_against_measurements": "These reactions missed our check against the literature, which is thin, and covers only H₂O and H₂ at Si–O, Ge–O, Si–Si and Si–N. With zero-point energies, r²SCAN+rVV10's lowest energies of reaction were 0.5 to 1.6 eV under four measured enthalpies, in silica, a sodium silicate and amorphous silicon, with one sign right. That mean error of 1.1 eV, or 530% of their size, misses both our first mark of 35% and the looser 0.3 eV that replaced it. Looking afterwards, we found each measured value between our lowest and typical ones, so these quickly made cells' most strained bonds are probably weaker than those that such measurements see. Only two of three measured orders were right, as H₂ came out harder to free from silicon than from its nitride. Two barriers met their mark of 25% on average, which says little: H₂'s release from silicon was 36% too high, and SiO₂'s typical barrier for H₂O matched a value that a model only extrapolates from the growth of cracks.", "known_errors": "In 14 such reactions of small molecules, all four functionals put the top too low against CCSD(T), by 0.16 to 0.23 eV on average (12 to 18%). So their agreement doesn't bound the error, and a rate may be 10³ to 10⁴ times too high at 25 °C, though tunnelling would raise the true one. Their energies of reaction were 0.03 to 0.05 eV off (4 to 8%). At 26 bonds in films, none of them a sulphide or selenide, our second DFT code agreed in r²SCAN+rVV10 to about 0.01 eV (1 to 2%). So did a 2×2×2 mesh, but for In₂O₃ and silicon's Si–Si, where it was 0.05 to 0.08 eV higher (3 to 13%). The search can miss the molecule's lowest pose near a bond, which leaves a barrier too low. The rest is by the learned potential. In a cell twice as wide, tops moved by 0.05 eV on average (3%) and products by 0.08 eV (13%), mostly down. The choice of random bonds leaves a typical value unsure by about 0.2 eV (11% of a top, and 27% of an energy of reaction), and a lowest value depends on these cells' few most strained bonds. The search is less sure in a film with a metal. In three of six such cases, twice the effort found a top or products 0.3 to 0.4 eV lower (about half the lowest values' mean size). It moved medians by up to 0.4 eV (45% of their mean size) for H₂O, and by up to 1.9 eV (160%) for HBr in Al₂O₃, so a large molecule's typical values in a dense film mean little.", "definitions": "The molecule H–Y splits across one of the film's bonds M–X, to give M–Y and X–H. Here M is Sr, X is O, and Y is the molecule's N. At a metal, Y usually ends among several cations, of which M is only one and needn't be the nearest, so a film's different bonds can give much the same products. Energies over the free gas include the strain of making room in a cell of fixed volume, which a surface would spare, and which can outweigh the bonds' own energies in a dense film or for a large molecule. The molecule reacts alone, inside the film. A second molecule, a surface, a charge or a radical can lower the barrier greatly. Other reactions, as where H goes to an atom that isn't bonded to M, weren't searched, and may be easier or end lower. These products too may lie lower once they have moved further apart. The top is the path's highest saddle, and the barrier counts from the lowest minimum found before it, which is usually the intact molecule near the bond or bound to M. Its way through the film to that minimum isn't included, and may be the slower step. The potential also proposed other forms of the molecule and of the products near the path's two ends, and the ways between those and the path weren't followed. The energy of reaction is that of the products' lowest form found. Where the film relaxed lower once the gas was taken away, energies count from that. Rates are for one bond, by harmonic transition-state theory, with no tunnelling or back reaction. Only the molecule, M, X and X's own H vibrate, none more softly than 60 cm⁻¹. A prefactor goes with the barrier as given, and so holds the zero-point term. The rate at 1 bar is the rate once there times the chance that a molecule is there, in equilibrium with an ideal gas, and free energies have each gas at 1 bar. The film needn't last at these temperatures.", "search": "The cells have 410 such bonds. The potential searched 24 at random, and 24 more whose tops or products were their cell's lowest in a quicker look at the rest. At the random ones it found a saddle at 21 and products that didn't last at 3. Those counts aren't DFT's. At each bond with a barrier the potential then tried eight more poses of the intact molecule, and any in which the film had moved far or settled was passed over. DFT relaxed the lowest if it looked likely to add at least 0.08 eV and a tenth to the barrier, beyond any lasting change of the film at the path's start. ", "summary_eV": {"the lowest top over the free gas": {"r²SCAN+rVV10": 0.17, "r²SCAN": 0.5, "rev-vdW-DF2": 0.35, "PBE0-D3(BJ)": 0.17, "note": "M and X stay bonded."}, "the barrier at the bond with the lowest top": {"r²SCAN+rVV10": 0.54, "r²SCAN": 0.54, "rev-vdW-DF2": 0.54, "PBE0-D3(BJ)": 0.53, "note": "M and X stay bonded."}, "the lowest energy of reaction": {"r²SCAN+rVV10": -0.15, "r²SCAN": 0.19, "rev-vdW-DF2": 0.08, "PBE0-D3(BJ)": -0.12, "note": "M and X stay bonded."}, "a typical top over the free gas": {"r²SCAN+rVV10": 1.63, "r²SCAN": 1.95, "rev-vdW-DF2": 1.78, "PBE0-D3(BJ)": 1.6, "note": "It's over 3 bonds. M and X stay bonded at 2 of them."}, "a typical barrier": {"note": "None is given at a metal, where it would mostly measure dragging a bound molecule from another cation to a crowded bond."}, "a typical energy of reaction": {"r²SCAN+rVV10": 1.2, "r²SCAN": 1.52, "rev-vdW-DF2": 1.37, "PBE0-D3(BJ)": 1.16, "note": "It's over 3 bonds. M and X stay bonded at 2 of them."}}, "methods_agree_on": {"the sign of the lowest energy of reaction": false, "the sign of a typical energy of reaction": true, "the order of the bonds' tops": true, "the order of their energies of reaction": true}, "bonds": [{"cell": 2, "atoms_M_and_X": [70, 11], "chosen_for": "being typical", "outcome": "The path has one saddle.", "over_the_free_gas_and_the_bare_film_eV": {"before the top": {"r²SCAN+rVV10": 0.71, "r²SCAN": 1.04, "rev-vdW-DF2": 0.88, "PBE0-D3(BJ)": 0.77}, "top": {"r²SCAN+rVV10": 1.5, "r²SCAN": 1.82, "rev-vdW-DF2": 1.68, "PBE0-D3(BJ)": 1.51}, "products": {"r²SCAN+rVV10": 1.37, "r²SCAN": 1.69, "rev-vdW-DF2": 1.54, "PBE0-D3(BJ)": 1.39}}, "barrier_eV": {"r²SCAN+rVV10": 0.79, "r²SCAN": 0.78, "rev-vdW-DF2": 0.8, "PBE0-D3(BJ)": 0.74}, "r²SCAN+rVV10": {"zero-point_energies_to_add_eV": {"before the top": 0.14, "top": 0.04, "products": 0.07}, "top's_imaginary_wavenumber_with_the_rest_of_the_film_held_per_cm": 102, "bare_film": {"M's_neighbours_Å": "O 2.48, O 2.49, O 2.49, O 2.50, O 2.54, O 2.62, O 2.77, O 2.83", "X's_neighbours_Å": "Ti 1.83, Sr 2.33, Sr 2.45, Sr 2.50", "angles_at_X_from_M_degrees": [94, 106, 114], "distances_Å": {"M–X": 2.5}, "Bader_charges": {"M": 1.59, "X": -1.28}, "gap_at_Γ_eV": {"r²SCAN+rVV10": 3.64, "PBE0-D3(BJ)": 5.65}}, "before the top": {"distances_Å": {"M–X": 2.59, "M–Y": 2.91, "Y–H": 1.03, "X–H": 1.94}, "Bader_charges": {"M": 1.6, "X": -1.26, "Y": -1.36, "H": 0.47}, "Y's_neighbours_Å": "H 1.02, H 1.03, H 1.03, Sr 2.67, Sr 2.70, Sr 2.91, Sr 3.01", "other_bonds_changed": {"made": {"O–Sr": 5, "Sr–N(Y)": 3}, "parted": {"O–Sr": 4}}, "gap_at_Γ_eV": {"r²SCAN+rVV10": 3.51, "PBE0-D3(BJ)": 5.55}}, "top": {"distances_Å": {"M–X": 2.91, "M–Y": 2.58, "Y–H": 2.97, "X–H": 0.98}, "Bader_charges": {"M": 1.61, "X": -1.31, "Y": -1.44, "H": 0.6}, "other_bonds_changed": {"made": {"O–Sr": 6, "Sr–N(Y)": 2}, "parted": {"O–Sr": 4, "O–Ti": 2}}, "gap_at_Γ_eV": {"r²SCAN+rVV10": 2.65, "PBE0-D3(BJ)": 4.64}}, "products": {"distances_Å": {"M–X": 3.16, "M–Y": 2.56, "Y–H": 3.57, "X–H": 0.99}, "Bader_charges": {"M": 1.6, "X": -1.32, "Y": -1.45, "H": 0.6}, "Y's_neighbours_Å": "H 1.02, H 1.02, Sr 2.44, Sr 2.49, Sr 2.56, Sr 3.24", "other_bonds_changed": {"made": {"O–Sr": 6, "Sr–N(Y)": 2}, "parted": {"O–Sr": 4, "O–Ti": 1}}, "gap_at_Γ_eV": {"r²SCAN+rVV10": 2.62, "PBE0-D3(BJ)": 4.61}}, "atoms_about_M_at_the_top_Å": "Sr(M) 0.00 0.00 0.00; O 1.96 1.51 -0.52; O 0.46 -0.81 -2.38; N(Y) 0.62 -1.67 1.87; O -1.25 2.20 -0.51; O -2.27 -0.39 -1.27; H 0.32 -2.37 1.18; O -2.14 -0.70 1.49; O 0.04 2.00 1.92; O -0.98 -2.48 -0.79; O(X) 1.85 -2.14 -0.67; Sr -0.50 -0.12 3.46; H 0.57 -2.17 2.76; H(H) 1.90 -3.08 -0.41; Sr 3.21 -0.28 -1.80; Ti 1.20 -2.69 -2.48; Sr 2.98 -2.25 1.54; O 2.75 -2.25 -3.23; O 1.57 -4.67 1.17; O 1.39 -4.53 -1.80; O -0.14 -2.43 4.67; O 3.87 -4.54 -0.47; Ti 2.55 -5.67 -0.24", "rates": {"25 °C": {"log10_prefactor_per_s": 14.6, "log10_rate_once_there_per_s": 1.3, "log10_rate_at_1_bar_per_s": -21.0, "its_range_over_the_methods": [-26.3, -21.0], "free_energy_of_reaction_eV": 1.9}, "400 °C": {"log10_prefactor_per_s": 14.1, "log10_rate_once_there_per_s": 8.1, "log10_rate_at_1_bar_per_s": -6.5, "its_range_over_the_methods": [-8.8, -6.5], "free_energy_of_reaction_eV": 2.51}, "900 °C": {"log10_prefactor_per_s": 14.0, "log10_rate_once_there_per_s": 10.6, "log10_rate_at_1_bar_per_s": -1.3, "its_range_over_the_methods": [-2.7, -1.3], "free_energy_of_reaction_eV": 3.27}}}}, {"cell": 2, "atoms_M_and_X": [71, 46], "chosen_for": "a low top", "outcome": "The path has one saddle. The molecule rests on another atom than M, and the barrier includes its move from there, where it may split more easily. With the rest of the film held, the reacting atoms have no unstable vibration at the top, so their softest stands in for it, and any rate is rougher. M and X stay bonded in the products.", "over_the_free_gas_and_the_bare_film_eV": {"before the top": {"r²SCAN+rVV10": -0.37, "r²SCAN": -0.05, "rev-vdW-DF2": -0.19, "PBE0-D3(BJ)": -0.36}, "top": {"r²SCAN+rVV10": 0.39, "r²SCAN": 0.71, "rev-vdW-DF2": 0.57, "PBE0-D3(BJ)": 0.37}, "products": {"r²SCAN+rVV10": 0.19, "r²SCAN": 0.51, "rev-vdW-DF2": 0.41, "PBE0-D3(BJ)": 0.12}}, "barrier_eV": {"r²SCAN+rVV10": 0.76, "r²SCAN": 0.76, "rev-vdW-DF2": 0.76, "PBE0-D3(BJ)": 0.73}, "r²SCAN+rVV10": {"zero-point_energies_to_add_eV": {"before the top": 0.15, "top": 0.03, "products": 0.09}, "bare_film": {"M's_neighbours_Å": "O 2.41, O 2.51, O 2.52, O 2.55, O 2.90, O 2.92, O 3.01", "X's_neighbours_Å": "Ti 1.87, Ti 2.06, Sr 2.41", "angles_at_X_from_M_degrees": [106, 159], "distances_Å": {"M–X": 2.41}, "Bader_charges": {"M": 1.64, "X": -1.26}, "gap_at_Γ_eV": {"r²SCAN+rVV10": 3.64, "PBE0-D3(BJ)": 5.65}}, "before the top": {"distances_Å": {"M–X": 2.46, "M–Y": 3.6, "Y–H": 1.03, "X–H": 1.89}, "Bader_charges": {"M": 1.63, "X": -1.27, "Y": -1.35, "H": 0.49}, "Y's_neighbours_Å": "H 1.03, H 1.03, H 1.03, Ti 2.26, Sr 3.03, Sr 3.14", "other_bonds_changed": {"made": {"O–Sr": 1, "Sr–N(Y)": 1, "Ti–N(Y)": 1}}, "gap_at_Γ_eV": {"r²SCAN+rVV10": 3.55, "PBE0-D3(BJ)": 5.52}}, "top": {"distances_Å": {"M–X": 2.5, "M–Y": 3.01, "Y–H": 1.51, "X–H": 1.08}, "Bader_charges": {"M": 1.65, "X": -1.36, "Y": -1.39, "H": 0.6}, "other_bonds_changed": {"made": {"O–Sr(M)": 1, "O–Sr": 1, "Ti–N(Y)": 1}, "parted": {"O–Sr(M)": 2}}, "gap_at_Γ_eV": {"r²SCAN+rVV10": 3.29, "PBE0-D3(BJ)": 5.22}}, "products": {"distances_Å": {"M–X": 2.51, "M–Y": 2.89, "Y–H": 2.39, "X–H": 1.01}, "Bader_charges": {"M": 1.63, "X": -1.37, "Y": -1.38, "H": 0.63}, "Y's_neighbours_Å": "H 1.02, H 1.02, Ti 2.13, Sr 2.84, Sr 2.89, Sr 3.07, Sr 3.26", "other_bonds_changed": {"made": {"O–Sr(M)": 1, "Sr–N(Y)": 2, "Ti–N(Y)": 1}, "parted": {"O–Sr": 1, "O–Sr(M)": 3}}, "gap_at_Γ_eV": {"r²SCAN+rVV10": 3.16, "PBE0-D3(BJ)": 5.07}}, "atoms_about_M_at_the_top_Å": "Sr(M) 0.00 0.00 0.00; O 1.28 -0.31 -2.02; H(H) 0.72 2.37 0.12; O -0.88 -1.23 1.98; O(X) 0.56 2.14 1.16; O -2.54 0.01 -0.54; H -0.10 2.12 -1.95; N(Y) 0.58 2.62 -1.37; O 2.86 1.57 -0.72; O -1.56 1.33 -2.76; H 0.17 3.56 -1.32; O -2.20 2.67 1.72; O 2.28 0.80 3.05; Ti -0.46 3.80 1.86; Ti 2.10 2.64 2.60; Ti 2.60 2.75 -2.20; O 0.07 2.73 3.53; O -1.04 4.63 0.24; O 1.22 4.58 1.94; O 1.82 2.95 -3.86; O 2.48 4.57 -1.73", "rates": {"25 °C": {"log10_prefactor_per_s": 14.7, "log10_rate_once_there_per_s": 1.8, "log10_rate_at_1_bar_per_s": -2.3, "its_range_over_the_methods": [-7.8, -2.0], "free_energy_of_reaction_eV": 0.75}, "400 °C": {"log10_prefactor_per_s": 13.6, "log10_rate_once_there_per_s": 7.9, "log10_rate_at_1_bar_per_s": 1.2, "its_range_over_the_methods": [-1.2, 1.4], "free_energy_of_reaction_eV": 1.39}, "900 °C": {"log10_prefactor_per_s": 13.3, "log10_rate_once_there_per_s": 10.1, "log10_rate_at_1_bar_per_s": 2.6, "its_range_over_the_methods": [1.2, 2.7], "free_energy_of_reaction_eV": 2.2}}}}, {"cell": 2, "atoms_M_and_X": [74, 28], "chosen_for": "low products", "outcome": "The path has one saddle. The barrier counts from another minimum of the molecule's, which lies 0.23 eV under the path's start. That minimum was found close by in another search, which may not be among these runs. M and X stay bonded in the products.", "over_the_free_gas_and_the_bare_film_eV": {"before the top": {"r²SCAN+rVV10": -0.05, "r²SCAN": 0.25, "rev-vdW-DF2": 0.12, "PBE0-D3(BJ)": -0.18}, "top": {"r²SCAN+rVV10": 0.42, "r²SCAN": 0.73, "rev-vdW-DF2": 0.6, "PBE0-D3(BJ)": 0.31}, "products": {"r²SCAN+rVV10": 0.12, "r²SCAN": 0.42, "rev-vdW-DF2": 0.34, "PBE0-D3(BJ)": -0.07}}, "barrier_eV": {"r²SCAN+rVV10": 0.47, "r²SCAN": 0.48, "rev-vdW-DF2": 0.48, "PBE0-D3(BJ)": 0.49}, "r²SCAN+rVV10": {"zero-point_energies_to_add_eV": {"before the top": 0.14, "top": 0.01, "products": 0.09}, "top's_imaginary_wavenumber_with_the_rest_of_the_film_held_per_cm": 897, "bare_film": {"M's_neighbours_Å": "O 2.45, O 2.49, O 2.53, O 2.61, O 2.71, O 2.80, O 2.85, O 3.01", "X's_neighbours_Å": "Ti 1.79, Sr 2.61, Sr 2.64, Sr 2.64", "angles_at_X_from_M_degrees": [87, 104, 159], "distances_Å": {"M–X": 2.61}, "Bader_charges": {"M": 1.63, "X": -1.25}, "gap_at_Γ_eV": {"r²SCAN+rVV10": 3.64, "PBE0-D3(BJ)": 5.65}}, "before the top": {"distances_Å": {"M–X": 2.6, "M–Y": 2.99, "Y–H": 1.05, "X–H": 4.02}, "Bader_charges": {"M": 1.62, "X": -1.28, "Y": -1.43, "H": 0.48}, "Y's_neighbours_Å": "H 1.03, H 1.03, H 1.05, Ti 2.13, Ti 2.67, Sr 2.99", "other_bonds_changed": {"made": {"O–Sr": 1, "Ti–N(Y)": 1}, "parted": {"O–Ti": 2, "O–Sr": 1}}, "gap_at_Γ_eV": {"r²SCAN+rVV10": 3.48, "PBE0-D3(BJ)": 5.49}}, "top": {"distances_Å": {"M–X": 2.68, "M–Y": 2.79, "Y–H": 1.3, "X–H": 1.23}, "Bader_charges": {"M": 1.62, "X": -1.32, "Y": -1.4, "H": 0.52}, "other_bonds_changed": {"made": {"O–Sr": 1, "Ti–N(Y)": 1}, "parted": {"O–Ti": 2}}, "gap_at_Γ_eV": {"r²SCAN+rVV10": 3.54, "PBE0-D3(BJ)": 5.56}}, "products": {"distances_Å": {"M–X": 2.7, "M–Y": 3.1, "Y–H": 2.83, "X–H": 0.97}, "Bader_charges": {"M": 1.62, "X": -1.36, "Y": -1.43, "H": 0.56}, "Y's_neighbours_Å": "H 1.02, H 1.02, Ti 2.04, Ti 2.29, Sr 3.10", "other_bonds_changed": {"made": {"O–Sr": 1, "Ti–N(Y)": 2}, "parted": {"O–Sr": 2, "O–Ti": 2}}, "gap_at_Γ_eV": {"r²SCAN+rVV10": 3.3, "PBE0-D3(BJ)": 5.27}}, "atoms_about_M_at_the_top_Å": "Sr(M) 0.00 0.00 0.00; H(H) -2.29 0.50 0.40; O 1.16 -1.51 1.57; O 1.02 1.55 1.65; O 1.65 -1.15 -1.53; H -1.08 1.90 1.27; O -1.18 1.91 -1.31; O(X) -2.62 -0.52 -0.21; N(Y) -2.03 1.60 1.04; O 1.81 1.62 -1.44; O -0.47 -0.06 -2.91; O -1.51 -1.43 2.13; H -2.55 1.39 1.89; Sr -1.93 -2.45 -1.85; Ti -3.19 -1.48 1.39; Ti -2.92 2.47 -0.61; O -3.22 -3.05 0.27; O -1.36 1.66 3.93; O -4.07 0.15 1.97; Ti -2.13 3.26 3.39; Sr -5.08 -0.30 -1.30; O -4.65 2.52 0.29", "rates": {"25 °C": {"log10_prefactor_per_s": 14.9, "log10_rate_once_there_per_s": 6.9, "log10_rate_at_1_bar_per_s": -2.5, "its_range_over_the_methods": [-7.7, -0.6], "free_energy_of_reaction_eV": 0.67}, "400 °C": {"log10_prefactor_per_s": 14.0, "log10_rate_once_there_per_s": 10.4, "log10_rate_at_1_bar_per_s": 1.2, "its_range_over_the_methods": [-1.1, 2.1], "free_energy_of_reaction_eV": 1.3}, "900 °C": {"log10_prefactor_per_s": 13.7, "log10_rate_once_there_per_s": 11.7, "log10_rate_at_1_bar_per_s": 2.7, "its_range_over_the_methods": [1.4, 3.2], "free_energy_of_reaction_eV": 2.08}}}}, {"cell": 2, "atoms_M_and_X": [76, 21], "chosen_for": "being typical", "outcome": "The path has one saddle. The barrier counts from another minimum of the molecule's, which lies 1.46 eV under the path's start. That minimum was found close by in another search, which may not be among these runs. The molecule rests on another atom than M, and the barrier includes its move from there, where it may split more easily. The products' lowest form is 0.19 eV under the path's own end. M and X stay bonded in the products.", "over_the_free_gas_and_the_bare_film_eV": {"before the top": {"r²SCAN+rVV10": -0.37, "r²SCAN": -0.05, "rev-vdW-DF2": -0.19, "PBE0-D3(BJ)": -0.36}, "top": {"r²SCAN+rVV10": 1.66, "r²SCAN": 1.96, "rev-vdW-DF2": 1.78, "PBE0-D3(BJ)": 1.56}, "products": {"r²SCAN+rVV10": 1.22, "r²SCAN": 1.53, "rev-vdW-DF2": 1.37, "PBE0-D3(BJ)": 1.13}}, "barrier_eV": {"r²SCAN+rVV10": 2.03, "r²SCAN": 2.01, "rev-vdW-DF2": 1.97, "PBE0-D3(BJ)": 1.92}, "r²SCAN+rVV10": {"zero-point_energies_to_add_eV": {"before the top": 0.15, "top": -0.04, "products": 0.11}, "top's_imaginary_wavenumber_with_the_rest_of_the_film_held_per_cm": 687, "bare_film": {"M's_neighbours_Å": "O 2.47, O 2.55, O 2.57, O 2.57, O 2.61, O 2.67, O 2.79, O 2.79", "X's_neighbours_Å": "Ti 1.87, Ti 2.24, Ti 2.29, Sr 2.72, Sr 2.79", "angles_at_X_from_M_degrees": [75, 83, 88, 161], "distances_Å": {"M–X": 2.79}, "Bader_charges": {"M": 1.6, "X": -1.32}, "gap_at_Γ_eV": {"r²SCAN+rVV10": 3.64, "PBE0-D3(BJ)": 5.65}}, "before the top": {"distances_Å": {"M–X": 2.84, "M–Y": 5.43, "Y–H": 1.03, "X–H": 4.96}, "Bader_charges": {"M": 1.61, "X": -1.3, "Y": -1.35, "H": 0.49}, "Y's_neighbours_Å": "H 1.03, H 1.03, H 1.03, Ti 2.26, Sr 3.03, Sr 3.14", "other_bonds_changed": {"made": {"O–Sr": 1, "Sr–N(Y)": 1, "Ti–N(Y)": 1}}, "gap_at_Γ_eV": {"r²SCAN+rVV10": 3.55, "PBE0-D3(BJ)": 5.52}}, "top": {"distances_Å": {"M–X": 2.81, "M–Y": 3.0, "Y–H": 1.31, "X–H": 1.17}, "Bader_charges": {"M": 1.61, "X": -1.35, "Y": -1.59, "H": 0.56}, "other_bonds_changed": {"made": {"O–Sr": 5, "Sr–N(Y)": 1, "Ti–N(Y)": 1}, "parted": {"O–Sr": 3, "O–Ti": 1}}, "gap_at_Γ_eV": {"r²SCAN+rVV10": 3.46, "PBE0-D3(BJ)": 5.47}}, "products": {"distances_Å": {"M–X": 2.91, "M–Y": 3.08, "Y–H": 3.72, "X–H": 1.0}, "Bader_charges": {"M": 1.61, "X": -1.36, "Y": -1.48, "H": 0.61}, "Y's_neighbours_Å": "H 1.02, H 1.03, Ti 2.03, Ti 2.21, Sr 3.03, Sr 3.08", "other_bonds_changed": {"made": {"O–Sr": 6, "Sr–N(Y)": 1, "Ti–N(Y)": 2}, "parted": {"O–Sr": 3, "O(X)–Sr": 1, "O–Ti": 1}}, "gap_at_Γ_eV": {"r²SCAN+rVV10": 3.06, "PBE0-D3(BJ)": 5.05}}, "atoms_about_M_at_the_top_Å": "Sr(M) 0.00 0.00 0.00; O -0.63 -2.04 1.37; O 1.75 -1.58 -0.98; O 0.17 0.38 2.56; O 2.27 1.07 -0.69; H -1.49 1.75 -1.22; O -1.40 -1.52 -1.64; O -0.89 2.50 0.04; O -2.29 0.35 1.36; H(H) -0.51 0.99 -2.55; O(X) 0.49 0.42 -2.73; N(Y) -1.72 1.26 -2.11; Ti 2.23 -0.30 -2.18; Sr 1.12 2.93 -1.72; Ti -1.83 -0.58 -3.11; H -2.62 1.67 -2.41; O -4.00 1.82 -0.27; O 2.45 -1.50 -3.62; O -3.59 -0.69 -3.10; O 2.68 1.29 -3.80; O 0.07 2.83 -4.05; O -1.52 0.73 -4.70; Ti 1.10 1.38 -4.68; Ti -1.97 2.69 -4.19; O -3.63 2.39 -3.57", "rates": {"25 °C": {"log10_prefactor_per_s": 15.9, "log10_rate_once_there_per_s": -18.4, "log10_rate_at_1_bar_per_s": -22.6, "its_range_over_the_methods": [-27.7, -20.9], "free_energy_of_reaction_eV": 1.8}, "400 °C": {"log10_prefactor_per_s": 14.3, "log10_rate_once_there_per_s": -0.9, "log10_rate_at_1_bar_per_s": -7.6, "its_range_over_the_methods": [-9.9, -6.9], "free_energy_of_reaction_eV": 2.46}, "900 °C": {"log10_prefactor_per_s": 13.8, "log10_rate_once_there_per_s": 5.1, "log10_rate_at_1_bar_per_s": -2.3, "its_range_over_the_methods": [-3.6, -1.9], "free_energy_of_reaction_eV": 3.3}}}}, {"cell": 2, "atoms_M_and_X": [80, 60], "chosen_for": "a low top", "outcome": "The path has one saddle. M and X stay bonded in the products.", "over_the_free_gas_and_the_bare_film_eV": {"before the top": {"r²SCAN+rVV10": -0.37, "r²SCAN": -0.05, "rev-vdW-DF2": -0.19, "PBE0-D3(BJ)": -0.36}, "top": {"r²SCAN+rVV10": 0.17, "r²SCAN": 0.5, "rev-vdW-DF2": 0.35, "PBE0-D3(BJ)": 0.17}, "products": {"r²SCAN+rVV10": 0.08, "r²SCAN": 0.41, "rev-vdW-DF2": 0.29, "PBE0-D3(BJ)": 0.05}}, "barrier_eV": {"r²SCAN+rVV10": 0.54, "r²SCAN": 0.54, "rev-vdW-DF2": 0.54, "PBE0-D3(BJ)": 0.53}, "r²SCAN+rVV10": {"zero-point_energies_to_add_eV": {"before the top": 0.15, "top": 0.0, "products": 0.1}, "top's_imaginary_wavenumber_with_the_rest_of_the_film_held_per_cm": 734, "bare_film": {"M's_neighbours_Å": "O 2.42, O 2.43, O 2.54, O 2.54, O 2.60, O 2.74", "X's_neighbours_Å": "Ti 1.82, Sr 2.41, Sr 2.52, Sr 2.54", "angles_at_X_from_M_degrees": [98, 109, 133], "distances_Å": {"M–X": 2.54}, "Bader_charges": {"M": 1.62, "X": -1.29}, "gap_at_Γ_eV": {"r²SCAN+rVV10": 3.64, "PBE0-D3(BJ)": 5.65}}, "before the top": {"distances_Å": {"M–X": 2.58, "M–Y": 3.03, "Y–H": 1.03, "X–H": 2.09}, "Bader_charges": {"M": 1.62, "X": -1.31, "Y": -1.34, "H": 0.42}, "Y's_neighbours_Å": "H 1.03, H 1.03, H 1.03, Ti 2.26, Sr 3.03, Sr 3.14", "other_bonds_changed": {"made": {"O–Sr": 1, "Ti–N(Y)": 1}}, "gap_at_Γ_eV": {"r²SCAN+rVV10": 3.56, "PBE0-D3(BJ)": 5.52}}, "top": {"distances_Å": {"M–X": 2.64, "M–Y": 2.78, "Y–H": 1.38, "X–H": 1.17}, "Bader_charges": {"M": 1.62, "X": -1.37, "Y": -1.42, "H": 0.55}, "other_bonds_changed": {"made": {"O–Sr": 1, "Ti–N(Y)": 1}}, "gap_at_Γ_eV": {"r²SCAN+rVV10": 3.4, "PBE0-D3(BJ)": 5.34}}, "products": {"distances_Å": {"M–X": 2.7, "M–Y": 2.74, "Y–H": 1.73, "X–H": 1.01}, "Bader_charges": {"M": 1.62, "X": -1.39, "Y": -1.43, "H": 0.6}, "Y's_neighbours_Å": "H 1.02, H 1.03, Ti 2.07, Sr 2.74, Sr 3.15", "other_bonds_changed": {"made": {"O–Sr": 1, "Ti–N(Y)": 1}}, "gap_at_Γ_eV": {"r²SCAN+rVV10": 3.32, "PBE0-D3(BJ)": 5.24}}, "atoms_about_M_at_the_top_Å": "Sr(M) 0.00 0.00 0.00; H(H) 0.35 0.00 2.38; O -1.62 0.66 -1.74; O 1.35 2.07 0.05; O -2.14 0.29 1.20; O(X) 0.73 -1.09 2.29; O -0.30 -2.53 -0.75; O 2.06 -0.62 -1.60; N(Y) 0.21 1.38 2.40; H -0.59 1.86 2.00; Ti 2.15 1.88 1.70; Sr 0.51 -3.45 1.36; H 0.24 1.56 3.41; Ti 2.72 -0.89 2.59; O 2.89 -2.39 1.17; O 2.43 0.76 3.27; O 2.00 3.67 2.21; Sr 0.43 -1.21 4.82; O 2.70 -1.96 4.05; O 0.04 1.15 5.31", "rates": {"25 °C": {"log10_prefactor_per_s": 15.1, "log10_rate_once_there_per_s": 6.0, "log10_rate_at_1_bar_per_s": 2.0, "its_range_over_the_methods": [-3.6, 2.0], "free_energy_of_reaction_eV": 0.65}, "400 °C": {"log10_prefactor_per_s": 13.9, "log10_rate_once_there_per_s": 9.8, "log10_rate_at_1_bar_per_s": 3.3, "its_range_over_the_methods": [0.8, 3.3], "free_energy_of_reaction_eV": 1.3}, "900 °C": {"log10_prefactor_per_s": 13.5, "log10_rate_once_there_per_s": 11.2, "log10_rate_at_1_bar_per_s": 3.9, "its_range_over_the_methods": [2.5, 3.9], "free_energy_of_reaction_eV": 2.12}}}}, {"cell": 2, "atoms_M_and_X": [82, 32], "chosen_for": "being typical", "outcome": "The path has one saddle. The barrier counts from another minimum of the molecule's, which lies 0.35 eV under the path's start. The molecule rests on another atom than M, and the barrier includes its move from there, where it may split more easily. M and X stay bonded in the products.", "over_the_free_gas_and_the_bare_film_eV": {"before the top": {"r²SCAN+rVV10": 0.36, "r²SCAN": 0.67, "rev-vdW-DF2": 0.55, "PBE0-D3(BJ)": 0.26}, "top": {"r²SCAN+rVV10": 1.73, "r²SCAN": 2.06, "rev-vdW-DF2": 1.87, "PBE0-D3(BJ)": 1.74}, "products": {"r²SCAN+rVV10": 1.0, "r²SCAN": 1.33, "rev-vdW-DF2": 1.21, "PBE0-D3(BJ)": 0.94}}, "barrier_eV": {"r²SCAN+rVV10": 1.38, "r²SCAN": 1.39, "rev-vdW-DF2": 1.32, "PBE0-D3(BJ)": 1.48}, "r²SCAN+rVV10": {"zero-point_energies_to_add_eV": {"before the top": 0.14, "top": -0.04, "products": 0.11}, "top's_imaginary_wavenumber_with_the_rest_of_the_film_held_per_cm": 833, "bare_film": {"M's_neighbours_Å": "O 2.46, O 2.47, O 2.50, O 2.53, O 2.54, O 2.77, O 2.81, O 2.98", "X's_neighbours_Å": "Ti 1.84, Sr 2.50, Sr 2.58, Sr 2.61, Sr 2.74", "angles_at_X_from_M_degrees": [87, 95, 104, 105], "distances_Å": {"M–X": 2.5}, "Bader_charges": {"M": 1.6, "X": -1.3}, "gap_at_Γ_eV": {"r²SCAN+rVV10": 3.64, "PBE0-D3(BJ)": 5.65}}, "before the top": {"distances_Å": {"M–X": 2.5, "M–Y": 5.5, "Y–H": 1.03, "X–H": 4.86}, "Bader_charges": {"M": 1.6, "X": -1.31, "Y": -1.4, "H": 0.44}, "Y's_neighbours_Å": "H 1.03, H 1.03, H 1.05, Ti 2.28, Sr 2.75, Sr 2.82", "other_bonds_changed": {"made": {"O–Sr": 4, "O–Ti": 1, "Sr–N(Y)": 2, "Ti–N(Y)": 1}, "parted": {"O–Sr": 4, "O–Ti": 1}}, "gap_at_Γ_eV": {"r²SCAN+rVV10": 3.62, "PBE0-D3(BJ)": 5.6}}, "top": {"distances_Å": {"M–X": 2.63, "M–Y": 3.2, "Y–H": 1.42, "X–H": 1.17}, "Bader_charges": {"M": 1.61, "X": -1.35, "Y": -1.35, "H": 0.56}, "other_bonds_changed": {"made": {"O–Sr": 3, "Sr–N(Y)": 1, "Ti–N(Y)": 1}, "parted": {"O–Sr": 3, "O(X)–Sr": 1, "O–Sr(M)": 1}}, "gap_at_Γ_eV": {"r²SCAN+rVV10": 3.45, "PBE0-D3(BJ)": 5.43}}, "products": {"distances_Å": {"M–X": 2.65, "M–Y": 2.89, "Y–H": 3.38, "X–H": 0.98}, "Bader_charges": {"M": 1.61, "X": -1.34, "Y": -1.43, "H": 0.6}, "Y's_neighbours_Å": "H 1.02, H 1.02, Ti 1.98, Sr 2.58, Sr 2.89, Sr 3.17", "other_bonds_changed": {"made": {"O–Sr": 4, "O–Sr(M)": 1, "Sr–N(Y)": 1, "Ti–N(Y)": 1}, "parted": {"O–Sr": 5, "O(X)–Sr": 1}}, "gap_at_Γ_eV": {"r²SCAN+rVV10": 3.28, "PBE0-D3(BJ)": 5.24}}, "atoms_about_M_at_the_top_Å": "Sr(M) 0.00 0.00 0.00; O -0.29 -2.09 -1.21; O 1.57 -1.58 1.06; O 0.16 2.49 -0.17; O -1.40 1.28 -1.67; H -1.57 0.87 1.89; O(X) -1.94 -1.59 0.79; H(H) -1.95 -0.85 1.70; O 1.43 0.92 -2.25; O -2.71 1.21 0.58; N(Y) -1.80 0.21 2.64; O 0.33 -0.94 3.41; Ti -1.93 -2.92 -0.65; Sr -0.25 -3.10 2.09; H -2.74 0.62 2.78; Ti -0.23 0.76 3.98; Sr -4.26 -0.63 0.08; O -1.22 -4.36 0.04; O -0.51 2.68 3.71; O -3.82 -3.27 -0.20; O -1.34 0.55 5.35; Sr -3.14 -0.92 4.51", "rates": {"25 °C": {"log10_prefactor_per_s": 15.8, "log10_rate_once_there_per_s": -7.5, "log10_rate_at_1_bar_per_s": -23.8, "its_range_over_the_methods": [-29.3, -23.8], "free_energy_of_reaction_eV": 1.57}, "400 °C": {"log10_prefactor_per_s": 14.5, "log10_rate_once_there_per_s": 4.2, "log10_rate_at_1_bar_per_s": -8.0, "its_range_over_the_methods": [-10.5, -8.0], "free_energy_of_reaction_eV": 2.2}, "900 °C": {"log10_prefactor_per_s": 14.2, "log10_rate_once_there_per_s": 8.2, "log10_rate_at_1_bar_per_s": -2.4, "its_range_over_the_methods": [-3.8, -2.4], "free_energy_of_reaction_eV": 2.99}}}}, {"cell": 3, "atoms_M_and_X": [71, 47], "chosen_for": "low products", "outcome": "r²SCAN+rVV10's search for the path failed here. The products fell back. A separate relaxation, from the potential's products, did converge, and only those products are given. M and X stay bonded in the products.", "over_the_free_gas_and_the_bare_film_eV": {"products": {"r²SCAN+rVV10": -0.15, "r²SCAN": 0.19, "rev-vdW-DF2": 0.08, "PBE0-D3(BJ)": -0.12}}, "r²SCAN+rVV10": {"zero-point_energies_to_add_eV": {"products": 0.08}, "bare_film": {"M's_neighbours_Å": "O 2.42, O 2.44, O 2.51, O 2.56, O 2.58, O 2.66, O 3.13", "X's_neighbours_Å": "Ti 1.73, Sr 2.44, Sr 2.54, Sr 2.97", "angles_at_X_from_M_degrees": [100, 105, 111], "distances_Å": {"M–X": 2.44}, "Bader_charges": {"M": 1.6, "X": -1.17}, "gap_at_Γ_eV": {"r²SCAN+rVV10": 3.28, "PBE0-D3(BJ)": 5.25}}, "products": {"distances_Å": {"M–X": 2.47, "M–Y": 2.53, "Y–H": 4.88, "X–H": 0.97}, "Bader_charges": {"M": 1.61, "X": -1.34, "Y": -1.5, "H": 0.6}, "Y's_neighbours_Å": "H 1.02, H 1.03, Ti 2.17, Sr 2.53, Sr 2.71", "other_bonds_changed": {"made": {"O–Sr": 3, "O–Ti": 4, "O–Sr(M)": 1, "Sr–N(Y)": 1, "Ti–N(Y)": 1}, "parted": {"O–Sr": 2, "O–Ti": 1, "O–Sr(M)": 1}}, "gap_at_Γ_eV": {"r²SCAN+rVV10": 2.79, "PBE0-D3(BJ)": 4.73}}, "atoms_about_M_in_the_products_Å": "Sr(M) 0.00 0.00 0.00; O 1.72 -1.62 0.57; O(X) 0.09 -1.18 -2.17; O 0.76 2.27 0.80; N(Y) -0.77 -0.34 2.39; H -1.42 0.39 2.07; O 0.16 1.46 -2.16; O -2.47 1.14 0.59; O -0.93 -2.61 0.23; H(H) -0.32 -2.06 -2.16; Ti -0.62 0.33 -3.29; O -2.34 0.32 -2.46; H -0.77 -0.26 3.41; Ti -1.66 -2.31 2.16; Sr 1.73 -0.98 3.22; O 0.15 -2.97 2.52; Sr -3.11 -1.82 -1.64; O 0.97 -3.84 -1.23; Sr 2.17 -2.48 -2.86; O 0.83 0.23 -4.60; O -1.70 -3.65 -2.54; O -1.26 -1.40 -4.52; O -2.44 -2.07 3.78; Ti -0.74 -4.76 -1.17; O 0.07 -0.35 5.18; O 0.44 -3.36 -4.36; Ti -1.38 -3.41 -4.34", "rates": {"25 °C": {"free_energy_of_reaction_eV": 0.39}, "400 °C": {"free_energy_of_reaction_eV": 1.02}, "900 °C": {"free_energy_of_reaction_eV": 1.79}}}}], "run_times": ["r²SCAN+rVV10 relaxation of the film alone, in VASP, 3 runs (105 atoms): 381 to 503 s each on 16 vCPUs (AMD EPYC, Intel Xeon).", "a search for the reaction's paths with the learned potential PET-MAD and D3(BJ), 3 runs (109 atoms): 6,183 to 8,258 s each on 8 vCPUs (AMD EPYC).", "r²SCAN+rVV10 search for the saddle and its two sides, in VASP, with the learned potential PET-MAD choosing the steps, 7 runs (109 atoms): 2,724 to 13,069 s each on 16 vCPUs (AMD EPYC, Intel Xeon).", "r²SCAN+rVV10 relaxation of the products, in VASP, with the learned potential PET-MAD choosing the steps, 7 runs (109 atoms): 504 to 1,997 s each on 16 vCPUs (AMD EPYC, Intel Xeon).", "r²SCAN+rVV10 relaxation of the film once the gas is taken out, in VASP, with the learned potential PET-MAD choosing the steps, 8 runs (105 atoms): 490 to 2,891 s each on 16 vCPUs (AMD EPYC, Intel Xeon).", "a search for the molecule's other poses with the learned potential PET-MAD and D3(BJ), 6 runs (109 atoms): 97 to 194 s each on 4 vCPUs (AMD EPYC, Intel Xeon).", "single points in r²SCAN+rVV10, then rev-vdW-DF2, then r²SCAN, then PBE0-D3(BJ), in VASP, 21 runs (4 to 109 atoms): 165 to 13,577 s each on 16 vCPUs (AMD EPYC, Intel Xeon).", "r²SCAN+rVV10 vibrations of the reacting atoms, by finite differences, in VASP, 26 runs (105 to 109 atoms): 1,282 to 5,777 s each on 16 vCPUs (AMD EPYC, Intel Xeon).", "r²SCAN+rVV10 single points with no spin, opposed spins and as a triplet, in VASP, 13 runs (109 atoms): 1,120 to 2,483 s each on 16 vCPUs (AMD EPYC, Intel Xeon).", "r²SCAN+rVV10 relaxation of the intact molecule, in VASP, with the learned potential PET-MAD choosing the steps (109 atoms): 500 s on 16 vCPUs (AMD EPYC).", "r²SCAN+rVV10 relaxation and vibrations of the free gas, in VASP (4 atoms): 650 s on 16 vCPUs (Intel Xeon)."]}